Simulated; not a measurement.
{"formula": "Cs2Rb2RuO4", "space_group": "C2/m", "property": "refractive index and optical absorption", "method": {"name": "r²SCAN by independent particles, moved to HSE06's gap, without excitons, local fields, phonons or spin–orbit coupling", "program": "dft", "known_error": "We have no test on magnets, and in our tests on 54 other crystals with direct gaps over 1.2 eV, it missed the refractive index measured below the gap by 3% on average."}, "notes": ["The onsets share the error of HSE06's gap. In our one test on a magnet of a 4d or 5d metal HSE06's gap was about 2 eV wider than the measured one, and in 44 magnetic insulators of 3d metals it missed by 0.7 eV on average.", "The remaining notes are on the crystal's structure and ground state.", "r²SCAN can choose the wrong magnetic order, or give one to a crystal that really has none."], "caution": "Some of these results are doubtful; see the notes after them.", "values": {"refractive_index_at_long_wavelengths": 1.95, "electronic_permittivity": 3.8, "refractive_index_at_589_nm": 2.19, "refractive_index_at_589_nm_by_polarisation": {"at 34° from c": 1.95, "at 55° from b": 2.21, "at 43° from b": 2.39}, "birefringence_at_long_wavelengths": 0.238, "birefringence_at_589_nm": 0.438, "abbe_number": null, "onset_of_direct_absorption_at_1_per_μm_eV": 2.09, "onset_above_band_gap_eV": 0.12, "onset_of_direct_absorption_at_10_per_μm_eV": 3.58, "direct_absorption_at_589_nm_per_μm": 1.7, "efficiency_of_an_ideal_solar_cell_0.5_μm_thick_by_direct_absorption_percent": 7.8}, "structure": {"cell": {"a": 10.292, "b": 6.605, "c": 6.384, "beta": 109.37}, "sites": [["Cs", "4i", 0.3848, 0, 0.1671], ["Rb", "4i", 0.1919, 0, 0.5867], ["Ru", "2a", 0, 0, 0], ["O", "8j", 0.1077, 0.2026, 0.1895]], "relaxed_in": "r²SCAN", "starting_structure": "a calculated one, made by putting other elements into a structure from the Materials Project or the Crystallography Open Database and relaxing it with the learned potential PET-OMat"}, "ground_state": {"method": "r²SCAN", "program": "dft", "energy_above_hull_meV_per_atom": 0, "magnetic_order": "antiferromagnetic", "kind_of_order_is_decided_in_this_method": false}, "notes_on_the_results": {"notes": ["Every transition is moved up by 1.32 eV, which makes the least direct gap 2.07 eV, as in HSE06. The band gap in HSE06 is 1.98 eV, and without phonons nothing is absorbed between the two.", "The transition across r²SCAN's least direct gap is forbidden or nearly so: its Kane energy 2|p|²/m is under 0.01 eV. The first transition at that point whose mean Kane energy is 1 eV or more lies 2.47 eV higher.", "Some polarisation reaches 1 per μm at 2.08 eV, but from 2.24 to 2.74 eV none does, and only at 2.85 eV do they all. The first polarisation lies at 34° from a and the last at 45° from b, 17° apart. In between, the strongest absorption falls back to 0.00 per μm, at 2.40 eV.", "Up to 9 eV, the mean ε₂, smoothed by 0.1 eV, has peaks of 0.38 at 2.9 eV, 3.2 at 3.7 eV, 5.1 at 4.6 eV and 4.1 at 5.3 eV.", "Light of 589 nm lies above the direct gap, so the index there is the real part of a complex one, which we haven't tested and which can change fast with the wavelength. The mean index rises by 0.0563 from 656 to 486 nm, for an Abbe number of 21.2, which doesn't count, since the crystal absorbs at or near those wavelengths.", "Sunlight (AM1.5G) offers 15.1 mA/cm² above the band gap of 1.98 eV, of which a film 500 nm thick on a mirror, with no reflection at its front, absorbs 5.1 by direct transitions. With only the radiative loss of a perfect absorber with that gap, a film's efficiency would be 7.8%. That is as uncertain as the absorption near the edge.", "The shift exceeds the gap that it corrects, so the strength of the absorption near the edge is uncertain. Where that absorption is strong, the index is uncertain too, even at long wavelengths. In a magnet one shift for all transitions is crude, and those within an ion's own shell, which colour many such crystals, are missing.", "A weaker band lies below the main absorption, and the onset at 1 per μm may be either's.", "The remaining notes are on the crystal's structure and ground state.", "The magnetic order is undecided, since the lowest states are too close to rank with confidence.", "The gap depends on the order: in r²SCAN and on the same k-points, another state, with a net moment of 2.0 μB per formula unit, has a gap that is 0.11 eV narrower.", "Without a U, the gap in r²SCAN of a compound with moments on an open d shell can be several times too narrow.", "The ground state leaves out spin–orbit coupling, which is strong on Ru, and can change or remove the moments, and with them the order and any gap."]}, "run_times": {"this_property": ["HSE06 single point with band energies (18 atoms, 18 k-points, bands at 6 k-points, spin-polarised): 72 s on 16 vCPUs (Intel Xeon).", "r²SCAN single point with independent-particle optics (18 atoms, 90 k-points, 163 bands, k·p interpolation between the k-points, spin-polarised): 95 s on 16 vCPUs (Intel Xeon).", "r²SCAN single point with independent-particle optics (18 atoms, 90 k-points, 1 k-point for the optics, 37 empty bands, spin-polarised): 50 s on 16 vCPUs (Intel Xeon).", "Together these used 58 vCPU-minutes."]}}